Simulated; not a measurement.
{"formula": "Y2RuSi", "space_group": "P2_1/m", "property": "plasma frequency and Fermi velocity", "method": {"name": "r²SCAN", "program": "The DFT code and BoltzTraP2 26.3.1", "known_error": "In our tests on 28 metals, its plasma frequencies missed the measured ones by 13% in the median and were mostly too high, most of all in the magnets Fe and FeSn, at 1.7 and 2.6 times the measured."}, "notes": ["BoltzTraP2 interpolated the bands from 846 irreducible k-points. The sums over the Fermi surface are at 300 K, without spin–orbit coupling. The plasma frequency is Drude's, unscreened. All electrons are taken to have one mean free path λ, which isn't calculated. Correlations that make electrons heavier are left out."], "structure": {"cell": {"a": 5.901, "b": 3.753, "c": 8.343, "beta": 108}, "sites": [["Y", "2e", 0.2041, 0.25, 0.42], ["Y", "2e", 0.7217, 0.25, 0.9397], ["Ru", "2e", 0.1314, 0.25, 0.7805], ["Si", "2e", 0.6469, 0.25, 0.2819]], "relaxed_in": "r²SCAN", "starting_structure": "a calculated one from the Alexandria database"}, "values": {"plasma_frequency_eV": 2.72, "rms_fermi_velocity_1e5_m_per_s": 3.35, "resistivity_times_mean_free_path_1e-16_ohm_m2": 23.5, "lowest_plasma_frequency_eV": 2.0, "highest_plasma_frequency_eV": 3.45, "resistivity_times_mean_free_path_along_best_axis_1e-16_ohm_m2": 15.8, "resistivity_times_mean_free_path_along_worst_axis_1e-16_ohm_m2": 38.8}, "ground_state": {"method": "r²SCAN", "program": "dft", "energy_above_hull_meV_per_atom": 72, "magnetic_order": "none"}, "notes_on_the_results": {"notes": ["The plasma frequency is 3.45 eV along b, 2.52 at 6° from [101] and 2.00 at 14° from [10−1], with a root mean square of 2.72. On their own k-mesh, these sums have 0.56 states per eV and atom at the Fermi level.", "The resistivity times λ is 15.8 × 10⁻¹⁶ Ω m² along b, 26.0 at 8° from [101] and 38.8 at 12° from [10−1], with a harmonic mean of 23.5."]}, "run_times": {"this_property": ["r²SCAN single point with band energies, 5 runs (8 atoms, 270 k-points): from 10 s (bands at 126 k-points) to 25 s (bands at 320 k-points) on 16 vCPUs (Intel Xeon), summing to 87 s.", "BoltzTraP2, band interpolation and Boltzmann transport, 3 runs (8 atoms, 7 bands): from 2 s (126 irreducible k-points) to 4 s (846 irreducible k-points) on 4 vCPUs (AMD EPYC), summing to 8 s.", "Together these used 24 vCPU-minutes."]}}